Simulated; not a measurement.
{"formula": "NbC", "space_group": "Fm-3m", "property": "the elastic constants, and the bulk, shear and Young's moduli", "method": {"name": "small strains, starting from the crystal as relaxed in revTPSS", "program": "VASP 6.6.1", "run_in": "revTPSS", "as_run": ["VASP strained the relaxed crystal, in revTPSS."], "in_general": "The cell is strained slightly along each independent direction, its atoms are relaxed, and the elastic constants are read from the stresses, in the ground state's own method and magnetic order. The moduli are Hill's means for a dense polycrystal at 0 K. They say how a perfect crystal gives at first, and nothing of when it yields or breaks. Our DFT code, VASP or ABINIT gives the forces and stresses, and our own scripts fit the constants to them. Outside our DFT code they also relax the atoms, and they correct VASP's stress for its cutoff."}, "notes": ["VASP strained the relaxed crystal, in revTPSS."], "values": {"bulk_modulus_in_GPa": 313, "shear_modulus_in_GPa": 214, "Young's_modulus_in_GPa": 523}, "structure": {"cell": {"a": 4.468}, "sites": [["Nb", "4a", 0, 0, 0], ["C", "4b", 0.5, 0.5, 0.5]], "relaxed_in": "revTPSS", "starting_structure": "a measured one from the Crystallography Open Database"}, "notes_on_the_results": {"notes": ["Elastic constants in GPa (atoms relaxed under strains of about 2%): C₁₁ = 710, C₁₂ = 114, C₄₄ = 171.", "A polycrystal, by Hill's mean: bulk modulus 313 GPa, shear modulus 214 GPa, Young's modulus 523 GPa, Poisson's ratio 0.22."]}, "run_times": {"this_calculation": ["The learned potential PET-OMat, finite-difference Hessian to precondition DFT's relaxation, 2 runs (2 atoms): 1 s each on 4 vCPUs (AMD EPYC).", "VASP, revTPSS relaxation in a fixed cell for the elastic constants, 2 runs (2 atoms, 26×26×26 k-mesh, 1 step): 3.5 to 3.7 min each on 16 vCPUs (AMD EPYC).", "Together these used 1.9 vCPU-hours."]}}